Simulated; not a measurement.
{"formula": "Ba3Sr2CaTe6", "space_group": "C2/m", "property": "lattice thermal conductivity", "of": {"temperature_K": 300}, "method": {"name": "the phonons' Boltzmann equation with three-phonon, four-phonon and isotope scattering, and wave-like tunnelling between branches, on forces from r²SCAN+rVV10", "program": "The DFT code, phono3py 4.13 and FourPhonon 1.3, with our own scripts for the force constants", "known_error": "In our test of r²SCAN near 300 K on 44 crystals that are bonded in three dimensions, it lay typically 13% above single crystals' measured values and 50% above polycrystals', and one in ten was off by a factor of 2."}, "notes": ["Ba and Sr are ordered here on sites with like surroundings, over which a real sample may mix them at random. The conductivity is the ordered model's. Scattering by disorder is left out, so the disordered alloy's may be several times lower, above all where it mixes unlike masses.", "The conductivity is a mean over directions, for the perfect lattice as it is at 0 K, whether or not that survives to this temperature.", "The force constants were fitted to the forces in 118 randomly displaced supercells, with Born charges found by perturbation theory with r²SCAN.", "The strongest bonds set the cubic forces' share, which says little of a loosely held atom.", "The carriers' medians are weighted by the heat that each mode carries, and that of the free path needn't be the product of the other two. These medians follow whichever modes still carry the heat, so more scattering can raise them.", "Branches are counted from the lowest at each wavevector.", "The phonons' mesh has 630 wavevectors, and a listed mode's share of the heat is that of all its equivalent wavevectors together. The modes nearest Γ also stand for the longer waves that the mesh misses, so their shares, and those of the lowest frequencies, depend on the mesh.", "Tunnelling between branches is in the conductivity, and is left out of the shares of the heat and of the medians.", "An element's sites are numbered in the order in which the structure lists them.", "Wavevectors q are in the reciprocal axes of the conventional cell.", "The values leave out spin–orbit coupling.", "The remaining notes are on the crystal's structure and ground state.", "The gap in r²SCAN+rVV10 is typically 20 to 30% too narrow, by our tests.", "With spin–orbit coupling a gap in r²SCAN+rVV10 is usually too narrow, so it needn't be nearer the real one than the gap without."], "values": {"conductivity_W_per_m_K": 4.7, "conductivity_by_axis_W_per_m_K": {"a": 4.8, "b": 4.8, "c": 4.5}, "isotopically_pure_conductivity_W_per_m_K": 4.8, "conductivity_in_100_nm_grains_W_per_m_K": 3.2, "conductivity_by_axis_within_one_100_nm_grain_W_per_m_K": {"a": 3.0, "b": 3.3, "c": 3.2}, "frequency_below_which_heat_is_carried_in_100_nm_grains_cm-1": {"50%": 52, "90%": 90}, "percent_of_heat_by_the_lowest_three_branches_in_100_nm_grains": 39, "lattice_thermal_diffusivity_mm2_per_s": 4.5, "isochoric_heat_capacity_MJ_per_m3_K": 1.04, "heat_carriers": {"median_free_path_nm": 31, "median_speed_km_per_s": 1.6, "median_lifetime_ps": 17, "percent_of_heat_capacity_that_carries_half_the_heat": 4.3}, "frequency_below_which_heat_is_carried_cm-1": {"50%": 43, "90%": 85}, "percent_of_heat_by_frequency_cm-1": {"0 to 10": 8, "10 to 20": 11, "20 to 30": 12, "30 to 40": 14, "40 to 50": 16, "50 to 60": 11, "60 to 70": 7, "70 to 80": 8, "80 to 90": 7, "90 to 100": 4, "over 100": 3}, "percent_of_heat_by_branch": {"1": 27, "2": 15, "3": 12, "4": 7, "5": 5, "6": 3, "7 to 36": 32}, "modes_that_carry_the_most_heat": [{"branch": 1, "at": "q = (0, 1/15, 0)", "equivalent_wavevectors": 2, "frequency_cm-1": 8, "speed_km_per_s": 1.7, "lifetime_ps": 920, "percent_of_heat": 2.6}, {"branch": 1, "at": "q = (1/3, 0, 0)", "equivalent_wavevectors": 2, "frequency_cm-1": 9, "speed_km_per_s": 1.6, "lifetime_ps": 710, "percent_of_heat": 2.3}, {"branch": 2, "at": "q = (1/3, 0, 0)", "equivalent_wavevectors": 2, "frequency_cm-1": 9, "speed_km_per_s": 1.6, "lifetime_ps": 690, "percent_of_heat": 2.3}, {"branch": 1, "at": "q = (0, 1/15, 1/7)", "equivalent_wavevectors": 4, "frequency_cm-1": 11, "speed_km_per_s": 1.6, "lifetime_ps": 390, "percent_of_heat": 2.0}, {"branch": 1, "at": "q = (1/3, 1/15, −1/7)", "equivalent_wavevectors": 4, "frequency_cm-1": 13, "speed_km_per_s": 1.6, "lifetime_ps": 340, "percent_of_heat": 1.8}, {"branch": 1, "at": "q = (1/3, 1/15, 1/7)", "equivalent_wavevectors": 4, "frequency_cm-1": 16, "speed_km_per_s": 1.6, "lifetime_ps": 240, "percent_of_heat": 1.1}, {"branch": 2, "at": "q = (0, 1/15, 1/7)", "equivalent_wavevectors": 4, "frequency_cm-1": 12, "speed_km_per_s": 2.1, "lifetime_ps": 110, "percent_of_heat": 0.9}, {"branch": 3, "at": "q = (1/3, 0, −1/7)", "equivalent_wavevectors": 2, "frequency_cm-1": 22, "speed_km_per_s": 3.4, "lifetime_ps": 61, "percent_of_heat": 0.8}], "heat_capacity_weighted_anharmonic_linewidth_percent_of_frequency": 1.1, "cubic_forces_at_classical_thermal_displacements_percent_of_harmonic": 20, "four_phonon_percent_of_heat_carrying_phonons_scattering": 11, "tunnelling_percent_of_conductivity": 5}, "structure": {"cell": {"a": 20.933, "b": 4.799, "c": 9.611, "beta": 103.37}, "sites": [["Ba", "2a", 0, 0, 0], ["Ba", "4i", 0.3326, 0, 0.6656], ["Sr", "4i", 0.3344, 0, 0.1681], ["Ca", "2c", 0, 0, 0.5], ["Te", "4i", 0.1603, 0, 0.5886], ["Te", "4i", 0.1697, 0, 0.0762], ["Te", "4i", 0.4979, 0, 0.266]], "relaxed_in": "r²SCAN+rVV10", "starting_structure": "a calculated one from the Alexandria database"}, "ground_state": {"method": "r²SCAN+rVV10", "program": "dft", "energy_above_hull_meV_per_atom": 17, "magnetic_order": "none"}, "notes_on_the_results": {"notes": ["The conductivity would be 16% higher without four-phonon scattering, and 1% lower in the relaxation-time approximation.", "Our own correction for the longest sound waves, which phono3py's mesh samples poorly, gives 7% of the conductivity.", "The grains' walls are taken to scatter every phonon. The conductivity in grains includes 0.22 W/(m K) of tunnelling, which was calculated again with the walls' scattering added to the modes' widths. The values by axis within one grain include tunnelling.", "Tunnelling isn't calculated again for the mean values without four-phonon scattering and with one isotope of each element, but is held at 0.22 W/(m K).", "By the fitted force constants, the lowest optical mode at Γ is 40 cm⁻¹, moving the atoms mostly along c, with 52% of its kinetic energy on Te (26% on Te2 and 26% on Te1), 32% on Ba (32% on Ba2) and 16% on Sr; and the lowest mode of the waves that double the cell, at the zone-boundary point q = (1, 0, 0), is 25 cm⁻¹, moving the atoms mostly along b, with 52% of its kinetic energy on Te (28% on Te2 and 24% on Te1), 30% on Ba (30% on Ba2) and 18% on Sr. Under 40 cm⁻¹ the fit can be off by tens of cm⁻¹, and can hide a weak instability. A mode can be low because its atoms are heavy, so these shares needn't show which atom is held most loosely.", "A separate calculation of its harmonic spectrum, by frozen waves, found no imaginary mode at its own wavevectors."]}, "run_times": {"this_property": ["Drawing of randomly displaced supercells: 1 s on 4 vCPUs (Intel Xeon).", "r²SCAN+rVV10 single point, 122 runs: from 9 s (36 atoms, 4 k-points) to 38 s (60 atoms, 9 k-points) on 16 vCPUs (AMD EPYC), summing to 36 min.", "r²SCAN DFPT permittivity and Born charges with their ground state (12 atoms, 36 k-points, further k-points of its own for the field's response): 78 s on 16 vCPUs (AMD EPYC).", "phono3py and FourPhonon, phonon Boltzmann transport with three-phonon scattering and randomly sampled four-phonon processes, after a fit of force constants to given forces (12 atoms, 630 three-phonon q-points): 3.8 min on 16 vCPUs (AMD EPYC).", "Together these used 11 vCPU-hours."]}}